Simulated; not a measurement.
{"formula": "VN", "space_group": "Fm-3m", "property": "the elastic constants, and the bulk, shear and Young's moduli", "method": {"name": "small strains, starting from the crystal as relaxed in r²SCAN", "program": "VASP 6.6.1", "run_in": "r²SCAN", "as_run": ["VASP strained the relaxed crystal, in r²SCAN."], "in_general": "The cell is strained slightly along each independent direction, its atoms are relaxed, and the elastic constants are read from the stresses, in the ground state's own method and magnetic order. The moduli are Hill's means for a dense polycrystal at 0 K. They say how a perfect crystal gives at first, and nothing of when it yields or breaks. Our DFT code, VASP or ABINIT gives the forces and stresses, and our own scripts fit the constants to them. Outside our DFT code they also relax the atoms, and they correct VASP's stress for its cutoff."}, "notes": ["VASP strained the relaxed crystal, in r²SCAN."], "caution": "Some of these results are doubtful; see the notes after them.", "values": {"bulk_modulus_in_GPa": null, "shear_modulus_in_GPa": null, "Young's_modulus_in_GPa": null}, "structure": {"cell": {"a": 4.151}, "sites": [["V", "4a", 0, 0, 0], ["N", "4b", 0.5, 0.5, 0.5]], "relaxed_in": "r²SCAN", "starting_structure": "a measured one from the Crystallography Open Database"}, "notes_on_the_results": {"notes": ["Stiffness: no reliable result. A strained cell lies 1.0 meV per atom lower than it would if its stress were linear in the strain, so the stresses give no reliable elastic constants. That can happen where a strain lets an open shell's orbitals or spins settle into another state, or where the crystal is near an instability.", "A linear fit to the stresses all the same gives, in GPa, C₁₁ = 451, C₁₂ = 187, C₄₄ = 145 (atoms relaxed under strains of about 2%, averaged over magnetic domains). Hill's mean of those gives a bulk modulus of 275 GPa and a shear modulus of 140 GPa. These numbers may be far off, and don't count as results."]}, "run_times": {"this_calculation": ["The learned potential PET-OMat, finite-difference Hessian to precondition DFT's relaxation, 5 runs (4 atoms): 1 s each on 4 vCPUs (AMD EPYC), summing to 5 s.", "VASP, r²SCAN relaxation in a fixed cell for the elastic constants, 4 runs (4 atoms, 10,625 k-points, spin-polarised, 1 step): 8.4 to 24 min each on 32 vCPUs (AMD EPYC), summing to 58 min.", "VASP, r²SCAN relaxation in a fixed cell for the elastic constants (4 atoms, 10,625 k-points, spin-polarised, 1 step): 5.2 min on 16 vCPUs (AMD EPYC).", "Together these used 33 vCPU-hours."]}}